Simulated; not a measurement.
{"formula": "In2CrF5", "space_group": "P-1", "property": "lattice thermal conductivity", "of": {"temperature_K": 300}, "method": {"name": "the phonons' Boltzmann equation with three-phonon, four-phonon and isotope scattering but none by spins, and wave-like tunnelling between branches, on forces from r²SCAN+U+rVV10", "program": "The DFT code, phono3py 4.13 and FourPhonon 1.3, with our own scripts for the force constants", "known_error": "In our tests near 300 K, some in PBEsol, crystals that were too anharmonic for this method or had imaginary modes came out at 0.3 to 4 times the measured value."}, "notes": ["The crystal is taken as perfectly ordered, and any mixing of its elements on one kind of site, as in a solid solution, would usually lower the conductivity, and greatly if their masses differ widely.", "The forces are those of the ferromagnetic state that was calculated, at 0 K. Heat that the spins carry is left out, and so is their scattering of phonons. That scattering would lower the lattice's part, above all where the spins are disordered. In our test at 300 K, MnF₂, MnO and MnTe, and NiO and Fe₂O₃ with a U, came out at 0.7 to 1.4 times their measured conductivities, but Cr₂O₃ at 3.4 times.", "An element's sites are numbered in the order in which the structure lists them.", "Wavevectors q are in the reciprocal axes of the conventional cell.", "The remaining notes are on the crystal's structure and ground state.", "In our tests on five chlorides and bromides, the gap in r²SCAN with a U was up to 1.5 eV too narrow. We have tested no fluoride, whose gap may be several eV too narrow.", "r²SCAN+U+rVV10 can choose the wrong magnetic order, or give one to a crystal that really has none."], "caution": "Some of these results are doubtful; see the notes after them.", "values": {"conductivity_W_per_m_K": null}, "structure": {"cell": {"a": 5.505, "b": 7.258, "c": 7.449, "alpha": 114.78, "beta": 108.3, "gamma": 97.86}, "sites": [["In", "2i", 0.3155, 0.1075, 0.6271], ["In", "2i", 0.3366, 0.6521, 0.6723], ["Cr", "1a", 0, 0, 0], ["Cr", "1c", 0, 0.5, 0], ["F", "2i", 0.1466, 0.3866, 0.7916], ["F", "2i", 0.1415, 0.7784, 0.0319], ["F", "2i", 0.1866, 0.1883, 0.3044], ["F", "2i", 0.3079, 0.1105, 0.9674], ["F", "2i", 0.341, 0.5643, 0.2248]], "relaxed_in": "r²SCAN+U+rVV10 (U = 1 eV on Cr)", "starting_structure": "a guess, made by putting other elements into another crystal's structure, and relaxing or resizing it with learned potentials"}, "ground_state": {"method": "r²SCAN+U+rVV10", "program": "dft", "energy_above_hull_meV_per_atom": 15, "magnetic_order": "ferromagnetic", "kind_of_order_is_decided_in_this_method": false}, "notes_on_the_results": {"notes": ["The conductivity isn't settled, since at 300 K the calculated widths of its phonons are on average 10.7% of their frequencies, and we trust this perturbation theory only up to 8%. The fitted force constants give no imaginary phonon.", "The solution itself came to 0.80 W/(m K), as a mean over directions. That and the figures below may be far off, and count as no values. In our tests, crystals that were too anharmonic mostly came out at 0.4 to 0.9 times their measured conductivities, but CuI at 4 times. The force constants were fitted to the forces in 142 randomly displaced supercells, with Born charges found by perturbation theory with PBEsol+U, on the crystal as relaxed in that, with a U of 2.8 eV on Cr.", "By direction, the solution came to 0.69 W/(m K) along a, 1.24 along b and 0.59 along c, and its principal values are 0.46, 0.70 and 1.24. The lowest lies 15° from the normal to a and b.", "The heat capacity is 2.39 MJ/(m³ K). In displacements as large as classical thermal motion's, the cubic forces are 21% of the harmonic ones. The strongest bonds set that figure, which says little of a loosely held atom. Over all the modes, most of which carry little heat, the phonons' widths are on average 10.7% of their frequencies. Four-phonon collisions make 26% of the scattering of those that carry the heat.", "Half of the heat is carried by phonons below 104 cm⁻¹, and nine tenths below 418, in a spectrum that reaches 569. Half is carried by free paths of over 1.3 nm, in modes that hold 3.7% of the heat capacity. Half is carried by phonons that are faster than 1.7 km/s, and half by those that live longer than 0.52 ps. These medians follow whichever modes still carry the heat, so more scattering can raise them. Those figures are of the mean over directions. In the worst one, half of the heat is carried by modes that hold 1.9% of the heat capacity, and the carriers' velocities have a median component that way of 0.78 km/s, and their lifetimes a median of 0.79 ps. In the best, those are 2.4%, 2.0 km/s and 0.49 ps.", "By frequency, in steps of 50 cm⁻¹ from zero, the shares of the heat are 35, 14, 6, 4, 3, 5, 13, 5, 8 and 2%, with 4% above 500. By branch, counted from the lowest at each wavevector, the first 6 carry 12, 11, 9, 2, 2 and 3%, and the other 42 together 61%.", "These are the 8 modes with the largest shares of the heat on this mesh of 441 wavevectors, each with its number of equivalent wavevectors, its frequency, speed and lifetime, and their joint share: branch 3 at q = (0, 1/7, 0), ×2, 29 cm⁻¹, 3.6 km/s, 4.5 ps, 2.0%; branch 3 at q = (1/9, 0, 0), ×2, 25 cm⁻¹, 3.0 km/s, 5.2 ps, 1.6%; branch 1 at q = (1/9, −1/7, 0), ×2, 16 cm⁻¹, 2.2 km/s, 8.9 ps, 1.4%; branch 3 at q = (0, 1/7, −1/7), ×2, 30 cm⁻¹, 3.6 km/s, 2.6 ps, 1.1%; branch 2 at q = (1/9, 0, 0), ×2, 13 cm⁻¹, 2.1 km/s, 7.4 ps, 1.1%; branch 2 at q = (0, 1/7, 0), ×2, 17 cm⁻¹, 2.5 km/s, 5.4 ps, 1.1%; branch 3 at q = (1/9, 0, −1/7), ×2, 27 cm⁻¹, 3.0 km/s, 3.5 ps, 1.1%; branch 1 at q = (0, 0, 1/7), ×2, 12 cm⁻¹, 1.9 km/s, 7.9 ps, 0.9%. The modes nearest Γ also stand for the longer waves that the mesh misses, so their shares, and those of the lowest frequencies, depend on the mesh. The four-phonon rates are sampled at random, so the lifetime and share of a mode that is scattered mostly that way can be far off.", "It would be 22% higher without four-phonon scattering, the same with one isotope of each element, and 1% lower by relaxation times, which treat every collision as resisting the flow. Tunnelling between modes gives 47% of it, or 0.38 W/(m K), which is left out of the shares of the heat above. Our own correction for the longest sound waves, which phono3py's mesh samples poorly, gives 4% of the conductivity. In grains of 100 nm, whose walls scatter every phonon, it is 0.79 W/(m K), or 99% as much. That includes 0.38 W/(m K) of tunnelling, which was calculated again with the walls' scattering added to the modes' widths. Of the heat in those grains, tunnelling aside, half is carried below 111 cm⁻¹ and nine tenths below 424, and the lowest three branches carry 30%. With tunnelling, the conductivity within such a grain is 0.68 W/(m K) along a, 1.22 along b and 0.58 along c. Tunnelling isn't calculated again for the mean values without four-phonon scattering and with one isotope of each element, but is held at 0.38 W/(m K).", "By the fitted force constants, the lowest optical mode at Γ is 33 cm⁻¹, moving the atoms mostly along b, with 98% of its kinetic energy on In (54% on In2 and 44% on In1); and the lowest mode of the waves that double the cell, at q = (1/2, 1/2, 1/2), is 21 cm⁻¹, with 86% of its kinetic energy on In (66% on In2 and 20% on In1). Under 40 cm⁻¹ the fit can be off by tens of cm⁻¹, and can hide a weak instability. A mode can be low because its atoms are heavy, so these shares needn't show which atom is held most loosely.", "At 300 K its phonons are strongly damped. Heat then also shifts their frequencies, which is left out, and can change the value by a third or more.", "A separate calculation of its harmonic spectrum, by frozen waves, found no imaginary mode at its own wavevectors.", "The remaining notes are on the crystal's structure and ground state.", "The magnetic order is undecided, since the lowest states are too close to rank with confidence.", "The gap depends on the order: in r²SCAN+U+rVV10 and on the same k-points, another state, with opposed spins and no net moment, has a gap that is 0.12 eV wider."]}, "run_times": {"this_property": ["Drawing of randomly displaced supercells: 3 s on 4 vCPUs (Intel Xeon).", "r²SCAN+U+rVV10 single point, 146 runs (spin-polarised): from 43 s (48 atoms, 36 k-points) to 5.2 min (80 atoms, 50 k-points) on 16 vCPUs, summing to 4.2 h.", "PBEsol+U single point, 4 runs (16 atoms, 36 k-points, spin-polarised): from 14 s to 16 s on 4 vCPUs (AMD EPYC), summing to 58 s.", "PBEsol+U single point (16 atoms, 256 k-points, spin-polarised): 30 s on 16 vCPUs (AMD EPYC).", "PBEsol+U search for the lowest filling of the orbitals, 2 runs (16 atoms, 12 k-points, spin-polarised, light settings): 7 to 10 s each on 4 vCPUs (AMD EPYC).", "PBEsol+U relaxation, 3 runs (16 atoms, spin-polarised): from 23 s to 28 s (both of those: 80 k-points, 6 steps) on 16 vCPUs (AMD EPYC), summing to 74 s.", "PBEsol+U single point with band energies, 2 runs (16 atoms, 175 k-points, spin-polarised): 20 s (bands at 44 k-points) and 46 s (bands at 296 k-points) on 16 vCPUs (AMD EPYC).", "PBEsol+U DFPT permittivity and Born charges with their ground state (16 atoms, 175 k-points, 288-point k-mesh for the density and further k-points of its own for the field's response, spin-polarised): 6.0 min on 32 vCPUs (AMD EPYC).", "phono3py and FourPhonon, phonon Boltzmann transport with three-phonon scattering and randomly sampled four-phonon processes, after a fit of force constants to given forces (16 atoms, 441 three-phonon q-points): 22 min on 16 vCPUs (AMD EPYC).", "Together these used 78 vCPU-hours."]}}